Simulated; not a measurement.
{"formula": "K4La3AcSe8", "space_group": "R-3m", "property": "Bader charges", "method": {"name": "r²SCAN+rVV10, with Bader's analysis of the density", "program": "our DFT code", "known_error": "In our tests on over 100 crystals, our DFT code's and VASP's mean charges of an element differed by 0.01 e in the median, and by about 0.3 e at most, in perchlorates, where our DFT code's match a calculation with all the electrons."}, "notes": ["A Bader charge is not an oxidation state: in a salt it's usually smaller, and in an alloy it also counts how the atoms share the space.", "Our own script averages the atoms' charges, and gives any maximum of the density on a bond between two like atoms of a non-metal or metalloid to those atoms.", "The values leave out spin–orbit coupling.", "The remaining notes are on the crystal's structure and ground state.", "The gap in r²SCAN+rVV10 is typically 20 to 30% too narrow, by our tests.", "With spin–orbit coupling a gap in r²SCAN+rVV10 is usually too narrow, so it needn't be nearer the real one than the gap without."], "values": {"mean_charges_e": {"K": 0.8, "La": 1.86, "Ac": 1.99, "Se": -1.35}, "mean_basin_volumes_Å3": {"K": 21.9, "La": 22.5, "Ac": 25.7, "Se": 42.1}}, "structure": {"cell": {"a": 8.9, "c": 22.639}, "sites": [["K", "3a", 0, 0, 0], ["K", "9e", 0.5, 0, 0], ["La", "9d", 0.5, 0, 0.5], ["Ac", "3b", 0, 0, 0.5], ["Se", "6c", 0, 0, 0.2382], ["Se", "18h", 0.1634, 0.8366, 0.0939]], "relaxed_in": "r²SCAN+rVV10", "starting_structure": "a calculated one from the Alexandria database"}, "ground_state": {"method": "r²SCAN+rVV10", "program": "our DFT code", "energy_above_hull_meV_per_atom": 3, "magnetic_order": "none"}, "run_times": {"this_property": ["Our DFT code, r²SCAN+rVV10 single point with Bader charges (16 atoms, 108 k-points): 31 s on 16 vCPUs (Intel Xeon)."]}}